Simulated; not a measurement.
{"formula": "BaMgBiF", "space_group": "P4/nmm", "property": "refractive index and optical absorption", "method": {"name": "r²SCAN with spin–orbit coupling, by independent particles, with the shift that would give HSE06's gap without the coupling, and without excitons, local fields or phonons", "program": "dft", "known_error": "In our tests it missed 15 measured gaps of compounds of Tl, Pb or Bi by 0.4 eV on average, mostly too low, and eight refractive indices were 4% too high."}, "notes": ["Each transition is smeared by 0.1 eV, which limits how well an onset is placed.", "The remaining notes are on the crystal's structure and ground state.", "Without spin–orbit coupling, the gap in r²SCAN+rVV10 of a compound of Pb, Bi or Po can be far wider than the real one, as it is in PbTe and Bi₂Te₃.", "With spin–orbit coupling a gap in r²SCAN+rVV10 is usually too narrow, so it needn't be nearer the real one than the gap without."], "caution": "Some of these results are doubtful; see the notes after them.", "values": {"refractive_index_at_long_wavelengths": 2.83, "electronic_permittivity": 8.01, "refractive_index_at_589_nm": 3.43, "refractive_index_at_589_nm_by_polarisation": {"across c": 3.56, "along c": 3.16}, "birefringence_at_long_wavelengths": 0.157, "birefringence_at_589_nm": 0.397, "abbe_number": null, "onset_of_direct_absorption_at_1_per_μm_eV": 1.76, "onset_above_band_gap_eV": 0.82, "onset_of_direct_absorption_at_10_per_μm_eV": 2.46, "direct_absorption_at_589_nm_per_μm": 2.4, "efficiency_of_an_ideal_solar_cell_0.5_μm_thick_by_direct_absorption_percent": 13.7}, "structure": {"origin_choice": 2, "cell": {"a": 4.656, "c": 9.748}, "sites": [["Ba", "2c", 0.25, 0.25, 0.3655], ["Mg", "2a", 0.75, 0.25, 0], ["Bi", "2c", 0.25, 0.25, 0.8156], ["F", "2b", 0.75, 0.25, 0.5]], "relaxed_in": "r²SCAN+rVV10", "starting_structure": "a calculated one, made by putting other elements into a structure from the Materials Project or the Crystallography Open Database and relaxing it with the learned potential PET-OMat"}, "ground_state": {"method": "r²SCAN+rVV10", "program": "dft", "energy_above_hull_meV_per_atom": 0, "magnetic_order": "none"}, "notes_on_the_results": {"notes": ["Every transition is moved up by 0.12 eV, which without the coupling would make the least direct gap 1.50 eV, as in HSE06. The coupling narrows r²SCAN's least direct gap by 0.55 eV, to 0.83 eV, which the shift makes 0.95 eV. It narrows r²SCAN's band gap by 0.55 eV, and the same change turns the 1.50 eV in HSE06 into 0.95 eV.", "Direct absorption that is under 1 per μm, but can still matter in a thick piece, begins at the least direct gap of 0.95 eV.", "Some polarisation reaches 1 per μm at 1.74 eV, and at 2.08 eV all of them do, a spread of 0.34 eV. By axis, it is first reached at 1.74 eV across c and 2.08 eV along c.", "Up to 8 eV, the mean ε₂, smoothed, has peaks of 14 at 3.3 eV and 16 at 4.3 eV.", "Light of 589 nm lies above the direct gap, so the index there is the real part of a complex one, which we haven't tested and which can change fast with the wavelength. The mean index rises by 0.5979 from 656 to 486 nm, for an Abbe number of 4.1, which doesn't count, since the crystal absorbs at or near those wavelengths.", "Sunlight (AM1.5G) offers 51.2 mA/cm² above the band gap of 0.95 eV, of which a film 500 nm thick on a mirror, with no reflection at its front, absorbs 23.3. With only the radiative loss of a perfect absorber with that gap, a film's efficiency would be 13.7%.", "Without the coupling, by the same functional and shift, absorption would reach 1 per μm at 2.26 eV, which is 0.76 eV above its band gap of 1.50 eV; the spread between polarisations would be 0.21 eV; at 589 nm the absorption would be 0.06 per μm and the index 3.29; a film's efficiency would be 11.3%."]}, "run_times": {"this_property": ["r²SCAN single point, 2 runs (8 atoms): 9 s (75 k-points) and 16 s (192 k-points) on 4 vCPUs (AMD EPYC).", "r²SCAN single point with band energies, 2 runs (8 atoms, 75 k-points): 7 s (bands at 3 k-points) and 25 s (bands at 58 k-points) on 4 vCPUs (AMD EPYC).", "HSE06 single point (8 atoms, 64 k-points): 16 s on 16 vCPUs (AMD EPYC).", "r²SCAN+SOC single point with band energies (8 atoms, 75 k-points, with a search for the band edges over many further k-points): 7 s on 16 vCPUs (AMD EPYC).", "r²SCAN+SOC single point with independent-particle optics (8 atoms, 128 k-points, 8,192-point k-mesh for the optics, 98 empty bands): 20 min on 32 vCPUs (AMD EPYC).", "r²SCAN single point with independent-particle optics (8 atoms, 128 k-points, 8,192-point k-mesh for the optics, 49 empty bands): 2.0 min on 16 vCPUs (AMD EPYC).", "r²SCAN single point with independent-particle optics (8 atoms, 72 k-points, 49 empty bands): 3.3 min on 4 vCPUs (AMD EPYC).", "Together these used 12 vCPU-hours."]}}